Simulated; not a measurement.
{"formula": "Mg2PdBi", "space_group": "Pmma", "property": "relaxed structure and formation energy", "method": {"name": "r²SCAN", "program": "dft", "known_error": "On layered and molecular crystals in our tests, it missed measured formation enthalpies by 0.09 eV per atom on average, and without dispersion forces made volumes 4% too large. Its competing phases and elements may have used any of our builds. Put on one zero, their energies agreed within 0.13 meV per atom in nine of ten, but about one magnetic run in fifty ended in another state."}, "notes": ["A learned potential took the relaxation's first steps, and DFT finished it. No distortion of lower symmetry was looked for, except any that an order of spins or orbitals brings, so the crystal may be unstable against one.", "The values with spin–orbit coupling rest on a further run, with no atom moved. All the others leave it out.", "The hull is built from a list of measured and predicted phases of these elements, in the same method. Most of those were relaxed by a learned potential and then loosely by DFT, which in a few left the potential's cell as it was.", "In our tests the cohesive energies of 22 transition metals missed by 0.4 eV per atom on average, and a compound carries its elements' errors in proportion.", "Without spin–orbit coupling, which lowers free atoms of Tl, Pb, Bi and Po, the cohesive energy is too high.", "The states at the Fermi level are averaged over about 0.1 eV.", "A label such as Mg1 counts that element's sites, in the structure's order.", "The formation energy is relative to hcp Mg, fcc Pd (ferromagnetic in r²SCAN, unlike the real metal; the moments lower that metal by about 10 meV per Pd atom) and rhombohedral Bi.", "Our list of phases has no other structure of this formula, so none was compared."], "values": {"formation_energy_eV_per_atom": -0.377, "energy_above_hull_meV_per_atom": 122, "cohesive_energy_eV_per_atom": 2.83, "band_gap_eV": 0.0, "states_at_fermi_level_per_eV_per_atom": 0.38, "unenhanced_sommerfeld_coefficient_mJ_per_K2_per_mol_of_atoms": 0.9, "density_g_per_cm3": 6.79, "volume_Å3_per_atom": 22.24, "magnetic_order": "none", "formation_energy_with_spin_orbit_eV_per_atom": -0.378, "band_gap_with_spin_orbit_eV": 0.0, "states_at_fermi_level_with_spin_orbit_per_eV_per_atom": 0.38, "dimensions_of_bonding": 2, "is_polar": false, "nearest_neighbours_Å": {"Mg–Pd": 2.74, "Bi–Bi": 3.1}, "neighbours": {"Mg1": "6 Pd at 2.74 Å and 4 Mg (2 at 3.10 and 2 at 3.12 Å)", "Mg2": "2 Pd at 2.74 Å (69° apart), 4 Mg (2 at 3.10 and 2 at 3.12 Å) and 4 Bi at 3.16 Å", "Pd": "8 Mg at 2.74 Å and 4 Pd (2 at 3.10 and 2 at 3.12 Å) [distorted anticuboctahedron]", "Bi": "4 Bi (2 at 3.10 and 2 at 3.66 Å) and 4 Mg at 3.16 Å"}, "lowest_mixture_of_other_formulas": [{"formula": "Mg3Bi2", "space_group": "Ia-3", "share_of_atoms": 0.417, "formation_energy_eV_per_atom": -0.324, "structure_is_from": "the Materials Project"}, {"formula": "MgPd", "space_group": "Pm-3m", "share_of_atoms": 0.333, "formation_energy_eV_per_atom": -0.717, "structure_is_from": "the Materials Project"}, {"formula": "MgPdBi", "space_group": "F-43m", "share_of_atoms": 0.25, "formation_energy_eV_per_atom": -0.501, "structure_is_by_analogy": true}], "energy_above_that_mixture_meV_per_atom": 122}, "structure": {"cell": {"a": 4.515, "b": 3.1, "c": 12.709}, "sites": [["Mg", "2e", 0.25, 0, 0.0933], ["Mg", "2e", 0.25, 0, 0.7372], ["Pd", "2f", 0.25, 0.5, 0.9153], ["Bi", "2f", 0.25, 0.5, 0.3868]], "relaxed_in": "r²SCAN", "before_relaxation": {"source": "a calculated one from the Alexandria database", "space_group": "Pmma", "cell": {"a": 4.556, "b": 3.097, "c": 12.887}, "sites": [["Mg", "2e", 0.25, 0, 0.093], ["Mg", "2e", 0.25, 0, 0.7378], ["Pd", "2f", 0.25, 0.5, 0.914], ["Bi", "2f", 0.25, 0.5, 0.3938]]}}, "notes_on_the_results": {"notes": ["The strongest bonds, judged by their lengths, form layers, and the shortest contact between those is Bi–Bi at 3.66 Å.", "No lower state came from starting with parallel or opposed spins."]}, "run_times": {"relaxation_and_ground_state": ["The learned potential PET-MAD, first guess at the structure, which DFT may not use (8 atoms): 11 s on 4 vCPUs (Intel Xeon).", "r²SCAN single point, 5 runs (8 atoms): from 7 s (48 k-points, spin-polarised) to 16 s (192 k-points, spin-polarised, light settings) on 4 vCPUs (AMD EPYC), summing to 54 s.", "r²SCAN single point, 4 runs (16 atoms, 96 k-points, spin-polarised, light settings): 9 to 27 s each on 16 vCPUs, summing to 72 s.", "r²SCAN relaxation, 2 runs (8 atoms): 13 s (216 k-points, 9 steps) and 22 s (504 k-points, 7 steps) on 16 vCPUs (Intel Xeon).", "r²SCAN single point with band energies (8 atoms, 294 k-points, bands at 233 k-points): 10 s on 16 vCPUs (Intel Xeon).", "r²SCAN single point with density of states (8 atoms, 120 k-points, 960-point k-mesh for the density of states): 9 s on 16 vCPUs (Intel Xeon).", "r²SCAN+SOC single point with density of states (8 atoms, 120 k-points, 960-point k-mesh for the density of states): 26 s on 16 vCPUs (Intel Xeon).", "Together these used 45 vCPU-minutes."]}}